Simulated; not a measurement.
{"formula": "BaLaCrTiO6", "space_group": "Pmma", "property": "electric field gradients and quadrupole couplings", "method": {"name": "r²SCAN+U (U = 1 eV on Cr and 1.4 eV on Ti)", "program": "dft", "known_error": "In our tests on 74 crystals, none a known magnet or with a U, 83 quadrupole couplings lay typically 10% from the measured ones, but small ones can be far off, and in four salts with nearly degenerate d orbitals Fe's Mössbauer splittings were mostly 1.6 to 3 times too large."}, "notes": ["The gradients are for atoms at rest. Vzz is the tensor's principal value of largest size. A coupling is the size of eQVzz/h, for the isotope's tabulated quadrupole moment Q (Stone, IAEA, INDC(NDS)-0833, 2021). A site's number counts its element's sites in the structure's order.", "The gradients are those of the magnetic state, whose order, uneven filling of the orbitals or slight distortion can give a site a gradient or an asymmetry that the structure's symmetry forbids. Where it makes a site's atoms differ, the largest is given. An NQR line leaves out the hyperfine field of that order, which would split it.", "The remaining notes are on the crystal's structure and ground state.", "In our tests on oxides, the gap in r²SCAN with a U missed measured ones by 0.5 eV on average, and was about as often too wide as too narrow.", "r²SCAN+U can choose the wrong magnetic order, or give one to a crystal that really has none."], "caution": "Some of these results are doubtful; see the notes after them.", "values": {"sites": {"Ba1": {"Vzz_1e21_V_per_m2": 2.75, "asymmetry": 0.29, "isotope": "137Ba", "quadrupole_coupling_size_MHz": 15.7, "highest_NQR_line_MHz": 7.96}, "Ba2": {"Vzz_1e21_V_per_m2": -1.93, "asymmetry": 0.0, "isotope": "137Ba", "quadrupole_coupling_size_MHz": 11.0, "highest_NQR_line_MHz": 5.51}, "La1": {"Vzz_1e21_V_per_m2": 3.16, "asymmetry": 0.39, "Vzz_axis": "along a (towards a neighbouring O)", "isotope": "139La", "quadrupole_coupling_size_MHz": 15.8, "highest_NQR_line_MHz": 3.32}, "La2": {"Vzz_1e21_V_per_m2": -5.32, "asymmetry": 0.36, "Vzz_axis": "along c (towards a neighbouring O)", "isotope": "139La", "quadrupole_coupling_size_MHz": 26.5, "highest_NQR_line_MHz": 5.6}, "Cr1": {"Vzz_1e21_V_per_m2": 1.09, "asymmetry": 0.59, "isotope": "53Cr", "quadrupole_coupling_size_MHz": 3.96, "highest_NQR_line_MHz": 2.09}, "Cr2": {"Vzz_1e21_V_per_m2": -0.49, "asymmetry": 0.98, "isotope": "53Cr", "quadrupole_coupling_size_MHz": 1.76, "highest_NQR_line_MHz": 1.01}, "Ti1": {"Vzz_1e21_V_per_m2": -0.75, "asymmetry": 0.61, "isotope": "49Ti", "quadrupole_coupling_size_MHz": 4.48, "highest_NQR_line_MHz": 0.923}, "Ti2": {"Vzz_1e21_V_per_m2": -1.07, "asymmetry": 0.75, "isotope": "49Ti", "quadrupole_coupling_size_MHz": 6.4, "highest_NQR_line_MHz": 1.29}, "O1": {"Vzz_1e21_V_per_m2": 3.3, "asymmetry": 0.08, "isotope": "17O", "quadrupole_coupling_size_MHz": 2.04, "highest_NQR_line_MHz": 0.612}, "O2": {"Vzz_1e21_V_per_m2": 3.7, "asymmetry": 0.15, "isotope": "17O", "quadrupole_coupling_size_MHz": 2.29, "highest_NQR_line_MHz": 0.684}, "O3": {"Vzz_1e21_V_per_m2": 2.22, "asymmetry": 0.65, "isotope": "17O", "quadrupole_coupling_size_MHz": 1.37, "highest_NQR_line_MHz": 0.385}, "O4": {"Vzz_1e21_V_per_m2": 3.8, "asymmetry": 0.01, "isotope": "17O", "quadrupole_coupling_size_MHz": 2.35, "highest_NQR_line_MHz": 0.705}, "O5": {"Vzz_1e21_V_per_m2": 4.44, "asymmetry": 0.3, "isotope": "17O", "quadrupole_coupling_size_MHz": 2.75, "highest_NQR_line_MHz": 0.811}, "O6": {"Vzz_1e21_V_per_m2": 2.7, "asymmetry": 0.01, "isotope": "17O", "quadrupole_coupling_size_MHz": 1.67, "highest_NQR_line_MHz": 0.501}, "O7": {"Vzz_1e21_V_per_m2": 4.0, "asymmetry": 0.02, "isotope": "17O", "quadrupole_coupling_size_MHz": 2.47, "highest_NQR_line_MHz": 0.742}, "O8": {"Vzz_1e21_V_per_m2": 3.0, "asymmetry": 0.01, "isotope": "17O", "quadrupole_coupling_size_MHz": 1.85, "highest_NQR_line_MHz": 0.556}, "O9": {"Vzz_1e21_V_per_m2": 3.06, "asymmetry": 0.22, "isotope": "17O", "quadrupole_coupling_size_MHz": 1.89, "highest_NQR_line_MHz": 0.563}}}, "structure": {"cell": {"a": 5.591, "b": 3.937, "c": 22.189}, "sites": [["Ba", "2e", 0.25, 0, 0.064], ["Ba", "2e", 0.25, 0, 0.8072], ["La", "2e", 0.25, 0, 0.3188], ["La", "2e", 0.25, 0, 0.5617], ["Cr", "2f", 0.25, 0.5, 0.4392], ["Cr", "2f", 0.25, 0.5, 0.6831], ["Ti", "2f", 0.25, 0.5, 0.1929], ["Ti", "2f", 0.25, 0.5, 0.9357], ["O", "2b", 0, 0.5, 0], ["O", "2d", 0, 0.5, 0.5], ["O", "2e", 0.25, 0, 0.1953], ["O", "2e", 0.25, 0, 0.4382], ["O", "2e", 0.25, 0, 0.6783], ["O", "2e", 0.25, 0, 0.9357], ["O", "4j", 0.0001, 0.5, 0.3778], ["O", "4j", 0.0006, 0.5, 0.8717], ["O", "4j", 0.0134, 0.5, 0.2566]], "relaxed_in": "r²SCAN+U (U = 1 eV on Cr and 1.4 eV on Ti)", "starting_structure": "a calculated one from the Materials Project"}, "ground_state": {"method": "r²SCAN+U", "program": "dft", "energy_above_hull_meV_per_atom": 22, "magnetic_order": "antiferromagnetic"}, "notes_on_the_results": {"notes": ["Where the asymmetry is near 1, Vzz's sign and axis say little."]}, "run_times": {"this_property": ["r²SCAN+U single point with electric field gradients (80 atoms, 40 k-points, spin-polarised): 3.2 min on 16 vCPUs (Intel Xeon)."]}}